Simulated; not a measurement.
{"material": "CuPd(110) on B-ended ZrB₂(0001) (aluminium diboride structure)", "family": "metal films on borides", "design": {"metal": "CuPd(110)", "substrate": "ZrB2(0001):B"}, "interface": "CuPd(110) on B-ended ZrB₂(0001) (aluminium diboride structure)", "metal_structure": "caesium chloride", "model": "A clean film on a clean face, at 0 K. It is strained to a common cell with at least six of its atoms to a layer, and never to a smaller one or a multiple of that, even where the two lattices match, so it usually meets the face at many different sites. The work of adhesion is the work to part them, or twice the metal's surface energy if that is less. The contact angle follows from it by the Young–Dupré equation.", "method": "r²SCAN+rVV10 with PAW at 450 eV, in the DFT code. The learned potential PET-MAD searched for the face's reconstruction and the film's placing, and DFT relaxed the lowest that it found, with the ceramic's lower half held and the film's outer layers rigid. There is no dipole correction. Each material's crystal and surface energy, and an insulator's band edges, were calculated once beforehand, and aren't among this design's timed runs.", "check_against_measurements": {"summary": "The work of adhesion was compared with published wetting, mostly read at second hand (Samsonov 1973, Passerone 2006 and 2007, and others). Nearly all is of liquid drops, whose works were divided by 0.78, the median ratio of the liquids' measured tensions to the calculated surface energies. On 18 pairs, changes were 1.21 J/m² off, against 1.36 for predicting none. All 18 were calculated to wet fully, though 13 were measured at over 90°, perhaps on oxidised faces. Each value is then twice the metal's surface energy, whatever the substrate. With one disputed pair, Cu on TiB₂, the method is no better than predicting no change. The height is unchecked. Those pairs are all on TiB₂, ZrB₂ and HfB₂, so the other borides are unchecked, as are films of Sb, Bi and compounds.", "properties": {"work of adhesion": {"bar": "missed, with an error in a change of 1.21 J/m² where at most 0.45 was allowed, and 55% of signs right where 80% were needed", "least_change_taken_as_resolved": "1.3 J/m²"}}}, "warnings": ["The film is perfectly ordered, and none of its elements is let gather at a face. Its contact angle is only formal."], "work_of_adhesion_J_per_m2": 3.9, "work_to_part_J_per_m2": 4.31, "work_to_part_before_sides_relax_J_per_m2": 4.47, "work_to_part_by_PET_MAD_J_per_m2": 3.41, "given_back_as_sides_relax_J_per_m2": {"film": 0.08, "ceramic": 0.09}, "contact_angle_degrees": 0, "metal_surface_energy_J_per_m2": 1.95, "ceramic_surface_energy_mean_of_both_faces_J_per_m2": 4.35, "first_layer_above_highest_ceramic_atom_angstrom": 1.82, "first_layer_to_nearest_ceramic_atom": {"Cu–B": {"least_angstrom": 2.03, "mean_angstrom": 2.09, "film_atoms": 8, "film_atoms_near_the_least": 8, "near_means_within_angstrom": 0.35}, "Cu–Zr": {"least_angstrom": 3.5, "mean_angstrom": 3.76, "film_atoms": 8, "film_atoms_near_the_least": 6, "near_means_within_angstrom": 0.35}, "Pd–B": {"least_angstrom": 2.12, "mean_angstrom": 2.21, "film_atoms": 8, "film_atoms_near_the_least": 8, "near_means_within_angstrom": 0.35}, "Pd–Zr": {"least_angstrom": 3.26, "mean_angstrom": 3.83, "film_atoms": 8, "film_atoms_near_the_least": 2, "near_means_within_angstrom": 0.35}}, "in_the_top_angstrom_of_a_cell_of_the_bare_face": "2 B", "area_angstrom2": 95.4, "film_principal_strains": [0.0108, -0.0521], "angle_as_laid_between_film_shortest_in_plane_bond_and_face_shortest_repeat_degrees": 7.6, "k_mesh": [3, 2, 1], "crystals": ["CuPd is indexed in Pm-3m, with a = 2.966 Å, as DFT relaxed it. It started from the Crystallography Open Database's entry 9008813, which PET-MAD relaxed first."], "structure_relaxed_by_PET_MAD": {"cell_angstrom": [[-6.328, 5.48, 0.0], [-7.91, -8.22, 0.0], [0.0, 0.0, 28.117]], "elements": ["B", "B", "B", "B", "B", "B", "B", "B", "B", "B", "B", "B", "B", "B", "B", "B", "B", "B", "B", "B", "B", "B", "Zr", "Zr", "Zr", "Zr", "Zr", "Zr", "Zr", "Zr", "Zr", "Zr", "Zr", "B", "B", "B", "B", "B", "B", "B", "B", "B", "B", "B", "B", "B", "B", "B", "B", "B", "B", "B", "B", "B", "B", "Zr", "Zr", "Zr", "Zr", "Zr", "Zr", "Zr", "Zr", "Zr", "Zr", "Zr", "B", "B", "B", "B", "B", "B", "B", "B", "B", "B", "B", "B", "B", "B", "B", "B", "B", "B", "B", "B", "B", "B", "Zr", "Zr", "Zr", "Zr", "Zr", "Zr", "Zr", "Zr", "Zr", "Zr", "Zr", "Pd", "Pd", "Pd", "Pd", "Pd", "Pd", "Pd", "Pd", "Cu", "Cu", "Cu", "Cu", "Cu", "Cu", "Cu", "Cu", "Pd", "Pd", "Pd", "Pd", "Pd", "Pd", "Pd", "Pd", "Cu", "Cu", "Cu", "Cu", "Cu", "Cu", "Cu", "Cu", "Pd", "Pd", "Pd", "Pd", "Pd", "Pd", "Pd", "Pd", "Cu", "Cu", "Cu", "Cu", "Cu", "Cu", "Cu", "Cu", "Pd", "Pd", "Pd", "Pd", "Pd", "Pd", "Pd", "Pd", "Cu", "Cu", "Cu", "Cu", "Cu", "Cu", "Cu", "Cu"], "positions_angstrom": [[-11.111, -4.548, 14.254], [-9.492, -1.795, 14.23], [-7.904, 0.937, 14.318], [-1.581, 0.904, 14.162], [-7.921, -4.599, 14.237], [-6.299, -1.842, 14.248], [-4.759, 0.911, 14.265], [-12.645, -1.82, 14.172], [-4.742, -4.572, 14.271], [-3.145, -1.859, 14.205], [-6.32, 3.654, 14.24], [-9.518, -3.644, 14.239], [-7.896, -0.894, 14.231], [-6.324, 1.838, 14.161], [-7.912, -6.425, 14.316], [-6.322, -3.689, 14.23], [-4.707, -0.929, 14.267], [-3.155, 1.828, 14.277], [-11.068, -0.914, 14.245], [-9.495, 1.824, 14.166], [-1.584, -0.914, 14.26], [-12.672, -3.619, 14.22], [-11.068, -2.734, 12.513], [-9.484, 0.004, 12.507], [-7.908, 2.741, 12.49], [-9.498, -5.476, 12.522], [-7.906, -2.742, 12.539], [-6.319, -0.004, 12.519], [-4.746, 2.743, 12.511], [-6.33, -5.484, 12.508], [-4.745, -2.745, 12.512], [-3.161, 0.0, 12.511], [-6.327, 5.482, 12.492], [-11.071, -4.565, 10.737], [-9.487, -1.826, 10.737], [-7.905, 0.911, 10.739], [-1.583, 0.917, 10.73], [-7.911, -4.564, 10.737], [-6.328, -1.827, 10.738], [-4.746, 0.914, 10.738], [-12.652, -1.826, 10.73], [-4.744, -4.567, 10.738], [-3.164, -1.827, 10.733], [-6.324, 3.652, 10.732], [-9.489, -3.654, 10.738], [-7.906, -0.917, 10.736], [-6.323, 1.824, 10.731], [-7.911, -6.391, 10.74], [-6.329, -3.655, 10.737], [-4.745, -0.915, 10.739], [-3.161, 1.827, 10.739], [-11.072, -0.914, 10.738], [-9.492, 1.826, 10.729], [-1.582, -0.911, 10.734], [-12.653, -3.653, 10.734], [-11.074, -2.74, 8.962], [-9.492, -0.0, 8.962], [-7.91, 2.74, 8.962], [-9.492, -5.48, 8.962], [-7.91, -2.74, 8.962], [-6.328, 0.0, 8.962], [-4.746, 2.74, 8.962], [-6.328, -5.48, 8.962], [-4.746, -2.74, 8.962], [-3.164, 0.0, 8.962], [0.0, 0.0, 8.962], [-11.074, -4.566, 7.189], [-9.492, -1.826, 7.189], [-7.91, 0.914, 7.189], [-1.582, 0.914, 7.189], [-7.91, -4.566, 7.189], [-6.328, -1.826, 7.189], [-4.746, 0.914, 7.189], [-12.655, -1.826, 7.189], [-4.746, -4.566, 7.189], [-3.164, -1.826, 7.189], [-6.328, 3.654, 7.189], [-9.493, -3.654, 7.189], [-7.911, -0.914, 7.189], [-6.329, 1.826, 7.189], [-7.911, -6.394, 7.189], [-6.329, -3.654, 7.189], [-4.747, -0.914, 7.189], [-3.165, 1.826, 7.189], [-11.074, -0.914, 7.189], [-9.493, 1.826, 7.189], [-1.583, -0.914, 7.189], [-12.656, -3.654, 7.189], [-11.074, -2.74, 5.5], [-9.492, 0.0, 5.5], [-7.91, 2.74, 5.5], [-9.492, -5.48, 5.5], [-7.91, -2.74, 5.5], [-6.328, 0.0, 5.5], [-4.746, 2.74, 5.5], [-6.328, -5.48, 5.5], [-4.746, -2.74, 5.5], [-3.164, 0.0, 5.5], [-0.0, 0.0, 5.5], [-11.043, -0.1, 16.311], [-14.247, 2.71, 15.733], [-13.068, -2.114, 16.243], [-16.228, 0.565, 16.104], [-15.005, -4.212, 16.298], [-18.209, -1.439, 16.305], [-17.026, -6.224, 16.253], [-20.091, -3.513, 16.187], [-13.638, 0.3, 16.192], [-10.517, -2.495, 15.987], [-15.624, -1.822, 16.185], [-12.475, -4.536, 16.086], [-17.531, -3.795, 16.103], [-14.473, -6.623, 16.167], [-19.6, -5.946, 16.072], [-16.35, -8.595, 16.202], [-12.594, 1.258, 18.358], [-9.482, -1.489, 18.314], [-14.609, -0.781, 18.356], [-11.412, -3.531, 18.29], [-16.58, -2.858, 18.36], [-13.408, -5.579, 18.336], [-18.574, -4.908, 18.302], [-15.365, -7.661, 18.38], [-12.054, -1.152, 18.42], [-15.138, 1.636, 18.214], [-13.989, -3.177, 18.415], [-17.144, -0.434, 18.385], [-15.998, -5.263, 18.415], [-19.154, -2.514, 18.408], [-17.926, -7.292, 18.422], [-21.187, -4.607, 18.245], [-10.995, -0.152, 20.52], [-14.159, 2.588, 20.52], [-12.972, -2.207, 20.52], [-16.136, 0.533, 20.52], [-14.95, -4.262, 20.52], [-18.114, -1.522, 20.52], [-16.927, -6.317, 20.52], [-20.091, -3.577, 20.52], [-13.566, 0.191, 20.52], [-10.402, -2.549, 20.52], [-15.543, -1.864, 20.52], [-12.379, -4.604, 20.52], [-17.52, -3.919, 20.52], [-14.356, -6.659, 20.52], [-19.498, -5.974, 20.52], [-16.334, -8.714, 20.52], [-12.577, 1.218, 22.617], [-9.413, -1.522, 22.617], [-14.554, -0.837, 22.617], [-11.39, -3.577, 22.617], [-16.532, -2.892, 22.617], [-13.368, -5.632, 22.617], [-18.509, -4.947, 22.617], [-15.345, -7.687, 22.617], [-11.984, -1.179, 22.618], [-15.147, 1.561, 22.618], [-13.961, -3.234, 22.618], [-17.125, -0.494, 22.618], [-15.938, -5.289, 22.618], [-19.102, -2.549, 22.618], [-17.916, -7.344, 22.618], [-21.08, -4.604, 22.618]]}, "structure_relaxed_by_DFT": {"cell_angstrom": [[-6.328, 5.48, 0.0], [-7.91, -8.22, 0.0], [0.0, 0.0, 28.117]], "elements": ["B", "B", "B", "B", "B", "B", "B", "B", "B", "B", "B", "B", "B", "B", "B", "B", "B", "B", "B", "B", "B", "B", "Zr", "Zr", "Zr", "Zr", "Zr", "Zr", "Zr", "Zr", "Zr", "Zr", "Zr", "B", "B", "B", "B", "B", "B", "B", "B", "B", "B", "B", "B", "B", "B", "B", "B", "B", "B", "B", "B", "B", "B", "Zr", "Zr", "Zr", "Zr", "Zr", "Zr", "Zr", "Zr", "Zr", "Zr", "Zr", "B", "B", "B", "B", "B", "B", "B", "B", "B", "B", "B", "B", "B", "B", "B", "B", "B", "B", "B", "B", "B", "B", "Zr", "Zr", "Zr", "Zr", "Zr", "Zr", "Zr", "Zr", "Zr", "Zr", "Zr", "Pd", "Pd", "Pd", "Pd", "Pd", "Pd", "Pd", "Pd", "Cu", "Cu", "Cu", "Cu", "Cu", "Cu", "Cu", "Cu", "Pd", "Pd", "Pd", "Pd", "Pd", "Pd", "Pd", "Pd", "Cu", "Cu", "Cu", "Cu", "Cu", "Cu", "Cu", "Cu", "Pd", "Pd", "Pd", "Pd", "Pd", "Pd", "Pd", "Pd", "Cu", "Cu", "Cu", "Cu", "Cu", "Cu", "Cu", "Cu", "Pd", "Pd", "Pd", "Pd", "Pd", "Pd", "Pd", "Pd", "Cu", "Cu", "Cu", "Cu", "Cu", "Cu", "Cu", "Cu"], "positions_angstrom": [[-11.107, -4.546, 14.224], [-9.48, -1.812, 14.209], [-7.912, 0.926, 14.3], [-1.596, 0.907, 14.174], [-7.927, -4.579, 14.217], [-6.303, -1.849, 14.218], [-4.748, 0.918, 14.222], [-12.644, -1.813, 14.16], [-4.748, -4.577, 14.235], [-3.15, -1.857, 14.193], [-6.324, 3.666, 14.209], [-9.514, -3.634, 14.212], [-7.888, -0.914, 14.213], [-6.32, 1.84, 14.167], [-7.905, -6.408, 14.29], [-6.334, -3.675, 14.2], [-4.718, -0.928, 14.24], [-3.177, 1.828, 14.226], [-11.069, -0.916, 14.216], [-9.503, 1.815, 14.162], [-1.587, -0.919, 14.236], [-12.672, -3.617, 14.208], [-11.068, -2.737, 12.495], [-9.489, -0.006, 12.501], [-7.909, 2.737, 12.488], [-9.497, -5.474, 12.523], [-7.909, -2.743, 12.512], [-6.326, -0.007, 12.517], [-4.744, 2.744, 12.499], [-6.33, -5.478, 12.498], [-4.752, -2.744, 12.498], [-3.169, -0.001, 12.502], [-6.331, 5.486, 12.49], [-11.073, -4.568, 10.73], [-9.489, -1.828, 10.728], [-7.908, 0.91, 10.735], [-1.586, 0.916, 10.732], [-7.913, -4.566, 10.734], [-6.33, -1.827, 10.733], [-4.747, 0.913, 10.734], [-12.656, -1.827, 10.728], [-4.746, -4.569, 10.73], [-3.167, -1.828, 10.73], [-6.328, 3.652, 10.731], [-9.49, -3.654, 10.732], [-7.908, -0.916, 10.734], [-6.326, 1.825, 10.731], [-7.913, -6.39, 10.734], [-6.33, -3.653, 10.728], [-4.747, -0.913, 10.732], [-3.164, 1.827, 10.733], [-11.074, -0.912, 10.729], [-9.492, 1.826, 10.73], [-1.583, -0.911, 10.733], [-12.654, -3.652, 10.73], [-11.074, -2.74, 8.962], [-9.492, 0.0, 8.962], [-7.91, 2.74, 8.962], [-9.492, -5.48, 8.962], [-7.91, -2.74, 8.962], [-6.328, 0.0, 8.962], [-4.746, 2.74, 8.962], [-6.328, -5.48, 8.962], [-4.746, -2.74, 8.962], [-3.164, 0.0, 8.962], [0.0, 0.0, 8.962], [-11.074, -4.566, 7.189], [-9.492, -1.826, 7.189], [-7.91, 0.914, 7.189], [-1.582, 0.914, 7.189], [-7.91, -4.566, 7.189], [-6.328, -1.826, 7.189], [-4.746, 0.914, 7.189], [-12.655, -1.826, 7.189], [-4.746, -4.566, 7.189], [-3.164, -1.826, 7.189], [-6.328, 3.654, 7.189], [-9.493, -3.654, 7.189], [-7.911, -0.914, 7.189], [-6.329, 1.826, 7.189], [-7.911, -6.394, 7.189], [-6.329, -3.654, 7.189], [-4.747, -0.914, 7.189], [-3.165, 1.826, 7.189], [-11.074, -0.914, 7.189], [-9.493, 1.826, 7.189], [-1.583, -0.914, 7.189], [-12.656, -3.654, 7.189], [-11.074, -2.74, 5.5], [-9.492, 0.0, 5.5], [-7.91, 2.74, 5.5], [-9.492, -5.48, 5.5], [-7.91, -2.74, 5.5], [-6.328, 0.0, 5.5], [-4.746, 2.74, 5.5], [-6.328, -5.48, 5.5], [-4.746, -2.74, 5.5], [-3.164, 0.0, 5.5], [-0.0, 0.0, 5.5], [-11.042, -0.105, 16.257], [-14.228, 2.686, 15.773], [-13.071, -2.148, 16.208], [-16.174, 0.524, 16.038], [-15.002, -4.227, 16.236], [-18.184, -1.46, 16.247], [-16.976, -6.236, 16.226], [-20.136, -3.498, 16.145], [-13.585, 0.27, 16.126], [-10.531, -2.523, 15.945], [-15.616, -1.855, 16.199], [-12.443, -4.566, 16.054], [-17.562, -3.821, 16.094], [-14.433, -6.615, 16.178], [-19.521, -5.918, 15.987], [-16.398, -8.615, 16.14], [-12.595, 1.258, 18.273], [-9.473, -1.494, 18.246], [-14.595, -0.785, 18.291], [-11.413, -3.534, 18.229], [-16.583, -2.861, 18.312], [-13.399, -5.583, 18.288], [-18.568, -4.914, 18.247], [-15.378, -7.664, 18.309], [-12.039, -1.149, 18.362], [-15.146, 1.623, 18.19], [-13.999, -3.19, 18.363], [-17.139, -0.434, 18.322], [-15.98, -5.255, 18.372], [-19.156, -2.521, 18.346], [-17.94, -7.304, 18.367], [-21.173, -4.604, 18.228], [-11.003, -0.144, 20.446], [-14.167, 2.596, 20.446], [-12.98, -2.2, 20.446], [-16.144, 0.54, 20.446], [-14.958, -4.255, 20.446], [-18.122, -1.515, 20.446], [-16.935, -6.31, 20.446], [-20.099, -3.57, 20.446], [-13.573, 0.198, 20.446], [-10.409, -2.542, 20.446], [-15.551, -1.857, 20.446], [-12.387, -4.597, 20.446], [-17.528, -3.912, 20.446], [-14.364, -6.652, 20.446], [-19.506, -5.967, 20.446], [-16.342, -8.707, 20.446], [-12.585, 1.226, 22.543], [-9.421, -1.515, 22.543], [-14.562, -0.83, 22.543], [-11.398, -3.57, 22.543], [-16.54, -2.885, 22.543], [-13.376, -5.625, 22.543], [-18.517, -4.94, 22.543], [-15.353, -7.68, 22.543], [-11.991, -1.172, 22.543], [-15.155, 1.568, 22.543], [-13.969, -3.227, 22.543], [-17.133, -0.487, 22.543], [-15.946, -5.282, 22.543], [-19.11, -2.542, 22.543], [-17.924, -7.337, 22.543], [-21.088, -4.597, 22.543]]}, "work_of_adhesion_is_capped": "The calculated work to part is larger than the metal's own work of cohesion, so the work of adhesion is the latter. The work to part is the interface's, and a margin of under about 0.1 J/m² doesn't settle which would break first.", "run_times": ["search of a film's placings with PET-MAD (163 atoms): 103 s on 16 vCPUs (AMD EPYC).", "r²SCAN+rVV10 relaxation of a slab, 5 runs (64 to 163 atoms): 34 to 255 s each on 16 vCPUs (AMD EPYC, Intel Xeon)."]}